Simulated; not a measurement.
{"formula": "MnSb2F12", "space_group": "P-1", "property": "magnetic ordering temperature, exchange couplings and magnons", "method": {"name": "r²SCAN+U+rVV10 (U = 1.7 eV on Mn) fit to collinear orders' energies, with a classical Monte Carlo", "program": "The DFT code and UppASD 6.0.2", "known_error": "On oxides and fluorides with a U it was mostly too low, and came within a quarter of the measured ordering temperature for 7 of 9 in our first test but only 1 of 11 in a second, where it gave 0.1 to 2 times the measured one, and it was far too high for a ferromagnetic iodide."}, "notes": ["These values belong to the calculated collinear order, which may well not be the real one, and another order would have others.", "The couplings are from the energies of collinear orders, with the relaxed crystal held. 14 runs were made, in cells of up to 30 atoms. The k-meshes have 24 to 30 points.", "The model leaves out anisotropy, which can hold a collinear order against a small gain.", "The Curie–Weiss temperature is much rougher than an ordering temperature, and can have the wrong sign where couplings compete.", "A coupling's neighbours are the number of such pairs that an atom of its first site has, on average.", "With the same couplings, quantum spins S would have mean-field and Curie–Weiss temperatures (S + 1)/S times as large as these classical ones.", "With a U the couplings and magnons may still be too strong. Classical spins order too low, which can hide that in the temperature.", "The values leave out spin–orbit coupling.", "The remaining notes are on the crystal's structure and ground state.", "In our tests on five chlorides and bromides, the gap in r²SCAN with a U was up to 1.5 eV too narrow. We have tested no fluoride, whose gap may be several eV too narrow.", "r²SCAN+U+rVV10 can choose the wrong magnetic order, or give one to a crystal that really has none."], "caution": "Some of these results are doubtful; see the notes after them.", "values": {"neel_temperature_K": null, "mean_field_temperature_K": null, "curie_weiss_temperature_K": -9.1, "model_keeps_the_order": false, "magnon_bandwidth_meV": null, "mean_spins_with_what_they_induce_μB": {"Mn": 5.0}, "chief_couplings": [{"pair": "Mn–Mn", "distance_Å": 4.99, "neighbours": 2, "spins": "parallel", "J_meV": -0.26}, {"pair": "Mn–Mn", "distance_Å": 5.5, "neighbours": 4, "spins": "opposed", "J_meV": -0.46}, {"pair": "Mn–Mn", "distance_Å": 8.55, "neighbours": 2, "spins": "parallel", "J_meV": 0.0}]}, "structure": {"cell": {"a": 4.988, "b": 5.497, "c": 8.547, "alpha": 74.42, "beta": 89.86, "gamma": 63.13}, "sites": [["Mn", "1a", 0, 0, 0], ["Sb", "2i", 0.2569, 0.5153, 0.7292], ["F", "2i", 0.0337, 0.2583, 0.4536], ["F", "2i", -0.0037, 0.7292, 0.8657], ["F", "2i", 0.0652, 0.2728, 0.7939], ["F", "2i", 0.4473, 0.7431, 0.7125], ["F", "2i", 0.4737, 0.7334, 0.0646], ["F", "2i", 0.4651, 0.7369, 0.3706]], "relaxed_in": "r²SCAN+U+rVV10 (U = 1.7 eV on Mn)", "starting_structure": "a measured one from the Crystallography Open Database"}, "ground_state": {"method": "r²SCAN+U+rVV10", "program": "dft", "energy_above_hull_meV_per_atom": 0, "magnetic_order": "antiferromagnetic"}, "notes_on_the_results": {"notes": ["They are fitted to E = −Σ J e·e over pairs of unit vectors, so a positive J favours parallel spins. There are 6 couplings, out to 8.9 Å, which take in those of longer bonds. Of the couplings, 2 are too small to tell from none, and taken as none. The fit misses the energies by 0.00 meV per spin, where those energies span 1.8 meV per spin.", "All of one atom's couplings add up to: Mn +1.31 meV. In such a sum each counts as positive where it favours this order. In the model, parallel spins lie 1.8 meV per spin above this order, with the structure held.", "Cooled in UppASD, the model ends in a spiral or canted state, 0.01 meV per spin below this order. That gain is 1.6% of the cooled state's energy. In that state the Mn–Mn pairs at 4.99 Å that are parallel in this order have a mean cosine of +0.50, and the Mn–Mn pairs at 5.50 Å that are opposed in this order have a mean cosine of −0.87.", "In a classical Monte Carlo (UppASD) the cooled state orders at 0.94 K, against 5.1 K in mean field. Since that state isn't the collinear order that was calculated, neither of its temperatures is given as a value. Its layers or chains are hardly coupled, or their couplings cancel, and a lone layer or chain of such spins never quite orders. So the Monte Carlo's figure is only an estimate: the temperature at which the order spreads across the finite sample that was simulated, or across one of its layers. Whether and where the real crystal orders would depend on its anisotropy and on quantum fluctuations, which are left out.", "The remaining notes are on the crystal's structure and ground state.", "Its volume ends 7% smaller than in the measured structure from which it began. The calculation leaves out thermal and zero-point expansion."]}, "run_times": {"this_property": ["r²SCAN+U+rVV10 single point, 14 runs (30 atoms, spin-polarised): from 19 s to 28 s (both of those: 24 k-points) on 16 vCPUs (AMD EPYC), summing to 5.4 min.", "UppASD, classical Heisenberg Monte Carlo temperature scan with the model's ground state (2 spins and 8 couplings per cell, supercells of some thousands of spins): 28 s on 16 vCPUs (Intel Xeon).", "Together these used 94 vCPU-minutes."]}}